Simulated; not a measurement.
{"formula": "CsBiCuCl6", "space_group": "C2", "property": "magnetic ground state among collinear orders", "method": {"name": "r²SCAN+rVV10", "program": "dft", "known_error": "On insulators without a U in our tests, it told rightly whether a magnet has a net moment or is an antiferromagnet in 124 of 135, missed measured ordered moments by 0.4 μB on average, and gave an order to 9 of 22 that really have none. Its competing phases and elements may have used any of our builds. Put on one zero, their energies agreed within 0.13 meV per atom in nine of ten, but about one magnetic run in fifty ended in another state."}, "notes": ["The moments are spins alone, and a site's is that within a sphere whose radius is about 0.4 of its atom's shortest bond.", "A label such as Cl1 counts that element's sites, in the structure's order.", "The values with spin–orbit coupling rest on a further run, with no atom moved and the spins started along c. All the others leave it out.", "r²SCAN binds monovalent Cu in halides too weakly against divalent Cu and the metal, by 0.3 to 0.5 eV for each Cu atom in our tests against measurement. So it makes the real CuCl, CuBr and CuI unstable, and halides with less Cu too stable.", "Without a U, the gap in r²SCAN+rVV10 of a compound with moments on an open d shell can be several times too narrow."], "caution": "Some of these results are doubtful; see the notes after them.", "structure": {"cell": {"a": 7.058, "b": 11.02, "c": 7.665, "beta": 96.38}, "sites": [["Cs", "2a", 0, 0, 0], ["Bi", "2b", 0, 0.6447, 0.5], ["Cu", "2b", 0, 0.2945, 0.5], ["Cl", "4c", 0.1317, 0.4388, 0.689], ["Cl", "4c", 0.196, 0.7813, 0.7368], ["Cl", "4c", 0.173, 0.1483, 0.6623]], "relaxed_in": "r²SCAN+rVV10", "starting_structure": "a calculated one from the Alexandria database"}, "values": {"magnetic_order": "ferromagnetic", "kind_of_order_is_decided_in_this_method": false, "net_moment_μB_per_formula_unit": 1.0, "magnetisation_T": 0.039, "site_moments_μB": {"Cu": 0.59, "Cl1": 0.08, "Cl3": 0.07}, "with_spin_orbit": {"sizes_of_spin_moments_μB": {"Cu": 0.59}, "net_spin_moment_μB_per_formula_unit": 1.0}, "without_it_on_the_same_k_points": {"sizes_of_spin_moments_μB": {"Cu": 0.59}, "net_spin_moment_μB_per_formula_unit": 1.0}, "list_of_orders": [{"order": "spins opposed in half of the Cu–Cu pairs at 6.54 Å and none at 7.67 Å", "energy_meV_per_magnetic_atom": -0.4}, {"order": "spins opposed in all of the Cu–Cu pairs at 6.54 Å and all at 7.67 Å", "energy_meV_per_magnetic_atom": -0.3}, {"order": "spins opposed in none of the Cu–Cu pairs at 6.54 Å and all at 7.67 Å", "energy_meV_per_magnetic_atom": -0.2}, {"order": "spins opposed in half of the Cu–Cu pairs at 6.54 Å and all at 7.67 Å", "energy_meV_per_magnetic_atom": -0.2}, {"order": "parallel spins", "energy_meV_per_magnetic_atom": 0}]}, "ground_state": {"method": "r²SCAN+rVV10", "program": "dft", "energy_above_hull_meV_per_atom": 62}, "notes_on_the_results": {"notes": ["By their coarse meshes of k-points, the list's energies can be several meV off.", "The lowest orders that were compared lie within 1 meV per magnetic atom of each other, so in this method the crystal would order only below about 10 K, if at all, unless other pairs of spins couple more strongly.", "The magnetic order is undecided, since the lowest states are too close to rank with confidence. One of them has opposed spins and no net moment, and the values are for another.", "No state is clearly lower than this one, of those found from seven collinear starts. The list's distances and energies, per Cu, are from rougher runs with fewer k-points, on the structure relaxed from parallel spins. With the full k-points, and relaxed only where that promised a gain, the best other state lies 0.3 meV per Cu lower. That is so slight that parallel spins are shown by convention. The gap depends on the order: in r²SCAN+rVV10 and on the same k-points, another state, with opposed spins and no net moment, has a gap that is 0.06 eV wider. The list leaves out further states, from 0.0 up."]}}